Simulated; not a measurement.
{"formula": "Ni4Pt2O9", "space_group": "P-3c1", "property": "band gap", "method": {"name": "HSE06, without phonons or spin–orbit coupling", "program": "dft", "known_error": "In our tests HSE06 and r²SCAN disagreed on which magnets are half-metals, as on Co₂MnSi and Co₂FeSi, and we have no test of one spin's gap against measurement."}, "notes": ["HSE06 exaggerates a metal's splitting of the spins, and can make a half-metal of one that really has no such gap, or no moments.", "The calculation keeps the crystal's symmetry, so it could miss a gap that needs orbitals or charges to order, or atoms to pair.", "The remaining notes are on the crystal's structure and ground state.", "r²SCAN+U can choose the wrong magnetic order, or give one to a crystal that really has none."], "caution": "The crystal's structure or ground state is in some doubt; see the notes after the results.", "values": {"band_gap_eV": 0.0, "gap_of_one_spin_eV": 3.71, "sizes_of_the_largest_moments_within_atomic_spheres_μB": {"Ni": 1.64}}, "structure": {"cell": {"a": 5.051, "c": 13.697}, "sites": [["Ni", "4d", "1/3", "2/3", 0.0136], ["Ni", "4d", "1/3", "2/3", 0.3179], ["Pt", "4c", 0, 0, 0.1489], ["O", "6f", 0.2983, 0, 0.25], ["O", "12g", 0.0241, 0.3609, 0.9179]], "relaxed_in": "r²SCAN+U (U = 2.4 eV on Ni)", "starting_structure": "a calculated one from the Alexandria database"}, "ground_state": {"method": "r²SCAN+U", "program": "dft", "energy_above_hull_meV_per_atom": 33, "band_gap_eV": 0.0, "band_gap_with_spin_orbit_eV": 0.0, "magnetic_order": "ferromagnetic"}, "notes_on_the_results": {"notes": ["The bands touch, cross or nearly do, so any gap is under 0.05 eV.", "The band edges aren't followed once the gap has closed, so how far the bands overlap or have crossed is unknown.", "It is a half-metal in HSE06: the minority spin has a gap of 3.71 eV, with the Fermi level about 1.0 eV above the gap's lower edge.", "In r²SCAN+U it is a half-metal too.", "The remaining notes are on the crystal's structure and ground state.", "The Ni ions lie on a symmetry axis and, by a rough count from the net moment, may have their d level partly filled, and no run started from a Jahn–Teller distortion that alternates from ion to ion. So r²SCAN+U could have missed a gap that needs such a distortion, or an order of the orbitals or charges.", "The ground state's Fermi level lies about 0.5 eV below a gap of about 1.4 eV, with 4 holes between them for every 30 atoms.", "The crystal comes out as a metal with its U, which suits insulators: a U favours moments, and an order of charges or orbitals that would open a gap can be missed."]}, "run_times": {"this_property": ["HSE06 single point with band energies, 2 runs (30 atoms, 54 k-points, bands at 8 k-points, spin-polarised): 2.5 to 2.8 min each on 32 vCPUs (Intel Xeon).", "PBEsol+U single point, 2 runs (30 atoms, 9 k-points, spin-polarised): 11 to 14 s each on 4 vCPUs (Intel Xeon).", "PBEsol+U search for the lowest filling of the orbitals (30 atoms, 9 k-points, spin-polarised, light settings): 34 s on 4 vCPUs (Intel Xeon).", "Together these used 2.9 vCPU-hours."]}}